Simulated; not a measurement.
{"material": "A free film of polar orthorhombic (Pca2₁) HfO2 with (101) faces, 8 layers of cations thick, at +1.5% biaxial strain, bare", "series": ["A free film of polar orthorhombic (Pca2₁) HfO2 with (101) faces, 8 layers of cations thick, bare. What changes is the strain.", "A free film of HfO2 with faces that come from the fluorite cube's {110}, 8 layers of cations thick, at +1.5% biaxial strain, bare. What changes is the phase and its face.", "A free film of a compound in the phase polar orthorhombic (Pca2₁) with (101) faces, 8 layers of cations thick, at +1.5% biaxial strain, bare. What changes is the compound.", "A free film of polar orthorhombic (Pca2₁) HfO2 with (101) faces, 8 layers of cations thick, at +1.5% biaxial strain. What changes is what cancels the polarisation's bound charge."], "method": "Plane-wave PAW DFT in VASP 6.6.1, with static nuclei and a 600 eV cutoff, on a neutral periodic film of Hf16O32 with 14 Å of vacuum and a dipole correction. It was cut from the crystal's r²SCAN+rVV10 structure (indexed on a cell of 5.225, 5.015 and 5.038 Å at 90.0°, 90.0° and 90.0°), with a face of 5.090 × 7.367 Å at 90.0°. Energies are on a 2×1 k-mesh that is shifted off Γ. Levels are on a 2×2 one with Γ, which can miss a band's edge, and so are HSE06's energies, as differences from r²SCAN+rVV10's. One-shot HSE06 is HSE06's energy and levels on r²SCAN+rVV10's orbitals, without self-consistency. There is no vibrational energy, substrate or electrode. The learned potential PET-MAD, with an electrostatic term of ours, relaxed 474 arrangements of a face on 1 cut between the layers of cations, with the inside held, and then 21 whole films. It also relaxed 29 starts made from the forms that like films take at another thickness or strain, in a smaller cell or in a like compound. This film comes from such a start. With steps from PET-MAD, r²SCAN+rVV10 relaxed 4 structures, and this is the lowest that keeps the phase. The others ended +0.00, +0.07 and -1.18 eV from it. No larger cell was searched, and no other phase unless this film or a like one fell into it. Every atom was free, with no symmetry. The other functionals' values are single points on that structure and on its crystal's. By our own marks, a film keeps its phase if at most a twentieth of its middle layers' bonds break, as few are new, and as vectors they lie within 0.35 Å of the crystal's on average. A bond that moves by over 1.2 Å counts as broken.", "known_errors": ["r²SCAN+rVV10's bare surface energies, as means over Wulff shapes, against 17 measured on oxides, nearly all by calorimetry on powders: 28% off on average (our mark is 25%), and 7 are too large in size; the changes between them are 79% off (mark 50%), and 37 of 49 go the right way. This missed our marks. The measurements disagree too: monoclinic ZrO2 has 3.45 J/m² by its heat of solution (Radha et al., 2009), and 1.93 by that of adsorbing water (Drazin and Castro, 2015).", "r²SCAN+rVV10's shifts of the outer atoms, against 18 from diffraction on TiO2, Al2O3, MgO and ZnO: 64% off on average (our mark is 40%), and 12 are too large in size; 16 of 18 have the right sign. This missed our marks.", "The crystals' ionisation energies in HSE06, one-shot or self-consistent, against 9 from photoemission on oxides and GaN: 7% off on average (our mark is 10%), and 3 are too large in size; the changes between them are 71% off (mark 50%), and 24 of 27 go the right way. This missed our marks.", "A search with twice the effort, from another seed, found a lower form, by over 0.02 J/m², in 0 of 40 bare films that keep their phase. The largest gain was 0.00 J/m², or 0% of their mean surface energy.", "The records give the forms so found, but a film with no such start may have missed as much.", "In PBEsol, Quantum ESPRESSO's energies for each area differ from VASP's by 1.1% on average, in 82 of our bare films.", "On average over the 348 of our bare HfO2 films that had both, one-shot HSE06 differs from self-consistent HSE06 by 0.3% in the energy for each area, +0.05 eV (+0.6%) in the ionisation energy and +0.13 eV (+2.5%) in the gap.", "Another code, our DFT code, with its own PAW files, puts the polar, antipolar and tetragonal crystals' r²SCAN+rVV10 energies over the monoclinic's within 2.1 meV per cation of VASP's, and within 3.5%."], "doubts": ["Some of these results are doubtful; see the notes after them."], "thickness_at_the_crystal's_density_nm": 1.43, "r²SCAN+rVV10_phase": "Of the 81 bonds that its middle has as cut, it has broken 3, and it has made 2 new. As vectors they lie 0.35 Å from the crystal's. The coordination there is 6.4. So it keeps its phase. It is only metastable, as another film that was found lies 1.18 eV a cell (74 meV per cation) lower in r²SCAN+rVV10, at the same lattice. Of the 81 bonds that that one's middle has as cut, it has broken 18, and it has made 8 new. As vectors they lie 0.71 Å from the crystal's. The coordination there is 6.8. So it has left its phase, as it was cut. Of the compound's crystals that we calculated, each turned and strained to fit, the nearest to its middle is polar orthorhombic (Pca2₁), with the atoms a root-mean-square 0.09 Å off, and the next is rhombohedral (R3), at 0.30 Å. So it may be the same phase turned or shifted.", "energies": {"about": "The film's energy over that of its crystal under the same strain, for the area of its two faces, so it's their mean.", "excess_energy_J_per_m2": {"r²SCAN+rVV10": 2.257, "r²SCAN": 1.999, "PBEsol": 1.861, "LDA": 2.06, "one-shot HSE06": 1.827, "HSE06": 1.82, "spread_as_percent_of_the_main_value": 19}, "the_compound's_usual_phase": "monoclinic (P2₁/c)", "the_film's_energy_over_that_phase's_crystal_meV_per_cation": {"r²SCAN+rVV10": 723.5, "r²SCAN": 659.0, "PBEsol": 621.1, "LDA": 686.5, "one-shot HSE06": 622.0, "HSE06": 620.4}, "its_own_crystal's_part_of_that_meV_per_cation": {"r²SCAN+rVV10": 63.3, "r²SCAN": 74.1, "PBEsol": 76.7, "LDA": 83.8, "one-shot HSE06": 87.4, "HSE06": 88.0}}, "r²SCAN+rVV10_stress": {"about": "The film's stress beyond its crystal's, as the mean of its two faces. It's positive where a face would shrink, and x is along the cell's first axis.", "excess_stress_N_per_m": {"xx": -4.61, "yy": 0.07, "xy": -0.65}, "the_crystal's_own_GPa": {"xx": 6.54, "yy": 5.15, "xy": 0.05}}, "r²SCAN+rVV10_polarisation": {"the_crystal's_bound_charge_by_formal_charges": "0.87 e on each face of the cell (37 μC/cm²), positive on the bottom", "cations'_mean_shift_against_the_anions_along_x_y_and_the_normal_A": {"in_the_crystal": [0.0, -0.194, -0.195], "in_the_film's_middle": [0.029, -0.091, -0.03]}, "about_that_shift": "The film's is the crystal's, plus the mean change in each middle cation's offset from the centre of the 8 anions that are its nearest in the unstrained crystal.", "that_shift_in_the_middle_along_the_crystal's_as_percent_of_it": 31}, "levels_eV": {"the_top's_vacuum_over_the_bottom's": {"r²SCAN+rVV10": 1.61, "r²SCAN": 1.62, "PBEsol": 1.48, "LDA": 1.48, "HSE06": 1.7}, "about_the_edges": "Against the vacuum beside each face. The film's own edges are its last filled and first empty levels, wherever in the film they lie. The crystal's edges are those of the bulk, placed by the mean potential at the middle layers' cations, so they leave out surface states and confinement.", "the_film's_own_edges": {"r²SCAN+rVV10": {"top": {"ionisation_energy": 6.74, "electron_affinity": 3.45}, "bottom": {"ionisation_energy": 5.13, "electron_affinity": 1.84}, "gap": 3.29}, "one-shot HSE06": {"top": {"ionisation_energy": 7.49, "electron_affinity": 3.18}, "bottom": {"ionisation_energy": 5.88, "electron_affinity": 1.57}, "gap": 4.32}, "HSE06": {"top": {"ionisation_energy": 7.45, "electron_affinity": 3.33}, "bottom": {"ionisation_energy": 5.75, "electron_affinity": 1.63}, "gap": 4.12}}, "the_crystal's_edges": {"r²SCAN+rVV10": {"top": {"ionisation_energy": 7.37, "electron_affinity": 2.55}, "bottom": {"ionisation_energy": 5.76, "electron_affinity": 0.94}, "gap": 4.83}, "one-shot HSE06": {"top": {"ionisation_energy": 8.12, "electron_affinity": 2.05}, "bottom": {"ionisation_energy": 6.51, "electron_affinity": 0.44}, "gap": 6.07}, "HSE06": {"top": {"ionisation_energy": 8.11, "electron_affinity": 2.14}, "bottom": {"ionisation_energy": 6.41, "electron_affinity": 0.44}, "gap": 5.97}}}, "r²SCAN+rVV10_structure": {"about": "Coordinations are Hoppe's effective ones, with their weighted bond lengths. An anion's charge is Bader's, with its hydrogens'. A face's anions are those down to 1.2 Å under its outer layer of cations.", "space_group_within_0.05_A": "P1", "its_cut_leaves_two_like_faces": false, "the_crystal": {"coordination": 6.8, "bond_A": 2.14, "bader_charge_e": 2.67, "anions": ["4 O on 3 cations at 2.11 Å, -1.33 e", "4 O on 4 cations at 2.19 Å, -1.34 e"]}, "layers_of_cations_from_the_top": {"coordination": [5.0, 5.8, 6.3, 6.3, 6.4, 6.7, 6.5, 5.1], "bond_A": [2.062, 2.093, 2.122, 2.12, 2.121, 2.136, 2.125, 2.058], "bader_charge_e": [2.59, 2.64, 2.66, 2.67, 2.67, 2.66, 2.65, 2.57]}, "spacings_between_them_A": [1.44, 2.037, 1.759, 1.825, 1.665, 2.062, 1.29], "their_changes_from_the_crystal's_percent": [-19.6, 13.8, -1.7, 1.9, -7.0, 15.1, -28.0], "each_face's_anions_and_any_foreign_ones_inside": {"top": ["2 O on 2 cations at 2.01 Å, -1.26 e", "2 O on 3 cations at 2.12 Å, -1.31 e"], "bottom": ["1 O on 2 cations at 2.00 Å, -1.26 e", "3 O on 3 cations at 2.14 Å, -1.32 e"]}, "cell_A": [[5.09, 0.0, 0.0], [0.0, 7.367, 0.0], [0.0, 0.0, 27.4]], "fractional_positions": {"O": "0.8813 0.0051 0.7451; 0.4019 0.3963 0.7359; 0.8837 0.5326 0.7160; 0.4415 0.0152 0.7114; 0.4017 0.7177 0.6698; 0.9841 0.2253 0.6630; 0.9089 0.8372 0.6536; 0.4893 0.2714 0.6468; 0.0135 0.5100 0.6068; 0.4918 0.9539 0.5948; 0.0126 0.0586 0.5797; 0.5461 0.5317 0.5785; 0.0757 0.7492 0.5377; 0.5159 0.2369 0.5304; 0.9955 0.3395 0.5203; 0.5632 0.7882 0.5162; 0.0158 0.0046 0.4692; 0.5544 0.4983 0.4625; 0.5169 0.0368 0.4540; 0.0774 0.6041 0.4526; 0.0792 0.2777 0.4154; 0.4966 0.7585 0.3964; 0.5645 0.2855 0.3882; 0.9708 0.8579 0.3843; 0.0081 0.5266 0.3400; 0.5324 0.0176 0.3312; 0.5067 0.5342 0.3266; 0.0512 0.1245 0.3263; 0.0090 0.8008 0.2752; 0.4387 0.2698 0.2639; 0.4862 0.7831 0.2620; 0.9335 0.3902 0.2549", "Hf": "0.6917 0.2319 0.7163; 0.7137 0.7908 0.7149; 0.2129 0.4765 0.6763; 0.2387 0.0021 0.6498; 0.7819 0.2913 0.5917; 0.7774 0.7510 0.5857; 0.2952 0.0006 0.5268; 0.2911 0.5229 0.5221; 0.7651 0.2553 0.4630; 0.7774 0.7817 0.4528; 0.3063 0.5036 0.3978; 0.2597 0.0435 0.3965; 0.7333 0.7686 0.3283; 0.7405 0.2966 0.3155; 0.2175 0.5526 0.2748; 0.2837 0.0187 0.2748"}}, "notes_on_the_results": {"doubts": ["By formal charges, the crystal's polarisation and any moved ions leave over 11 μC/cm² on each face. So its energy and stress include those of the field and the changed polarisation throughout it, and aren't its faces' own.", "Any faces with which it leaves its phase are passed over, so its faces needn't be those that it has at other thicknesses.", "It may be partway to the tetragonal (P4₂/nmc) phase, whose crystal, turned and evenly strained, fits its middle better than its own does: the atoms are a root-mean-square 0.31 Å off, against 0.34.", "No barrier towards the lower film was calculated, so this one may only rest on a shoulder on the way there."]}, "run_times": ["a crystal's r²SCAN+rVV10 relaxation in VASP, with steps from PET-MAD, 6 runs (12 atoms): 264 to 519 s each on 8 vCPUs (AMD EPYC).", "a crystal's r²SCAN+rVV10 relaxation in VASP, with steps from PET-MAD, 4 runs (12 to 24 atoms): 415 to 482 s each on 16 vCPUs (AMD EPYC).", "a search of the faces with the learned potential PET-MAD, 2 runs (48 atoms): 224 to 440 s each on 16 vCPUs (AMD EPYC).", "a film's r²SCAN+rVV10 relaxation in VASP, with steps from PET-MAD, 4 runs (48 atoms): 361 to 1,016 s each on 16 vCPUs (AMD EPYC, Intel Xeon).", "relaxations with the learned potential PET-MAD, 4 runs (48 atoms): 71 to 105 s each on 8 vCPUs (AMD EPYC, Intel Xeon).", "a film's single points in VASP, in r²SCAN+rVV10, r²SCAN, PBEsol and the LDA, with Bader's charges by critic2 (48 atoms): 518 s on 16 vCPUs (Intel Xeon).", "a film's one-shot HSE06 single point in VASP, after one in r²SCAN+rVV10 (48 atoms): 763 s on 16 vCPUs (AMD EPYC).", "a film's HSE06 single point in VASP, after one in r²SCAN+rVV10 (48 atoms): 2,956 s on 32 vCPUs (Intel Xeon).", "a crystal's single points in VASP, in r²SCAN+rVV10, r²SCAN, PBEsol and the LDA, with Bader's charges by critic2, 3 runs (12 atoms): 183 to 257 s each on 8 vCPUs (AMD EPYC).", "a crystal's one-shot HSE06 single point in VASP, after one in r²SCAN+rVV10, 4 runs (12 atoms): 124 to 235 s each on 8 vCPUs (AMD EPYC).", "a crystal's HSE06 single point in VASP, after one in r²SCAN+rVV10, 4 runs (12 atoms): 583 to 751 s each on 32 vCPUs (AMD EPYC, Intel Xeon).", "a crystal's single points in VASP, in r²SCAN+rVV10, r²SCAN, PBEsol and the LDA, with Bader's charges by critic2 (12 atoms): 176 s on 16 vCPUs (AMD EPYC)."]}